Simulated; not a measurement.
{"formula": "CsRbGeSe2S", "space_group": "C2/m", "property": "band gap", "method": {"name": "HSE06, without phonons or spin–orbit coupling, but for the values that name the coupling", "program": "dft", "known_error": "In our tests on 150 semiconductors to which it gave 1 to 4 eV, HSE06 missed the measured gap by 0.3 eV on average, and was up to about 1 eV too narrow in ionic ones."}, "notes": ["Coordinates of k are in the reciprocal axes of the conventional cell."], "values": {"band_gap_eV": 2.62, "gap_type": "indirect", "valence_top_at": "zone-boundary point k = (1, 0, 0)", "conduction_bottom_at": "zone-boundary point k = (1, 0, −0.5)", "least_direct_gap_eV": 2.71, "least_direct_gap_at": "zone-boundary point k = (1, 0, −0.5)", "band_gap_with_spin_orbit_eV": 2.6}, "structure": {"cell": {"a": 13.741, "b": 7.157, "c": 10.031, "beta": 124.98}, "sites": [["Cs", "4i", 0.201, 0, 0.8285], ["Rb", "4i", 0.4209, 0, 0.6331], ["Ge", "4i", 0.124, 0, 0.19], ["Se", "4g", 0, 0.2487, 0], ["Se", "4i", 0.1161, 0, 0.4123], ["S", "4i", 0.2981, 0, 0.2359]], "relaxed_in": "r²SCAN+rVV10", "starting_structure": "a calculated one from the Open Quantum Materials Database"}, "ground_state": {"method": "r²SCAN+rVV10", "program": "dft", "energy_above_hull_meV_per_atom": 0, "band_gap_eV": 1.99, "magnetic_order": "none"}, "notes_on_the_results": {"notes": ["The gap with spin–orbit coupling is HSE06's, less the 0.02 eV that the coupling takes from the gap in r²SCAN on this structure."]}, "run_times": {"this_property": ["HSE06 single point with band energies (12 atoms, 30 k-points, bands at 5 k-points): 54 s on 16 vCPUs (Intel Xeon).", "r²SCAN single point, 2 runs (12 atoms): 15 s (30 k-points) and 41 s (108 k-points) on 4 vCPUs (Intel Xeon).", "r²SCAN single point with band energies (12 atoms, 30 k-points, bands at 74 k-points): 15 s on 16 vCPUs (Intel Xeon).", "r²SCAN single point with band energies (12 atoms, 30 k-points, bands at 22 k-points): 23 s on 4 vCPUs (Intel Xeon).", "r²SCAN+SOC single point with band energies (12 atoms, 30 k-points, with a search for the band edges over many further k-points): 22 s on 16 vCPUs (Intel Xeon).", "Together these used 30 vCPU-minutes.", "Of these, the runs added for a study of the band edges with spin–orbit coupling (methods run: r²SCAN, r²SCAN+SOC) used 15 vCPU-minutes.", "A calculation may also rest on runs that weren't added for it."]}}